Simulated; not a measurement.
{"formula": "Cu3Ga4Se8", "space_group": "P-4", "property": "relaxed structure and formation energy", "method": {"name": "r²SCAN", "program": "dft", "known_error": "On compounds other than oxides and halides in our tests, it missed measured formation enthalpies by 0.06 eV per atom and volumes by 1.6% on average. Its competing phases and elements may have used any of our builds. Put on one zero, their energies agreed within 0.13 meV per atom in nine of ten, but about one magnetic run in fifty ended in another state."}, "notes": ["A learned potential took the relaxation's first steps, and DFT finished it. No distortion of lower symmetry was looked for, except any that an order of spins or orbitals brings, so the crystal may be unstable against one.", "The hull is built from a list of measured and predicted phases of these elements, in the same method. Most of those were relaxed by a learned potential and then loosely by DFT, which in a few left the potential's cell as it was.", "In our tests the cohesive energies of 22 transition metals missed by 0.4 eV per atom on average, and a compound carries its elements' errors in proportion.", "The states at the Fermi level are averaged over about 0.1 eV.", "A label such as Cu1 counts that element's sites, in the structure's order.", "The formation energy is relative to fcc Cu, α-Ga and trigonal Se.", "Our list of phases has no other structure of this formula, so none was compared."], "structure": {"cell": {"a": 5.569, "c": 10.948}, "sites": [["Cu", "1a", 0, 0, 0], ["Cu", "2g", 0, 0.5, 0.2577], ["Ga", "1b", 0, 0, 0.5], ["Ga", "1c", 0.5, 0.5, 0], ["Ga", "2g", 0, 0.5, 0.7407], ["Se", "4h", 0.2446, 0.2499, 0.1272], ["Se", "4h", 0.2592, 0.7382, 0.382]], "relaxed_in": "r²SCAN", "before_relaxation": {"source": "a guess, made by putting other elements into another crystal's structure, and relaxing or resizing it with learned potentials", "space_group": "P-4", "cell": {"a": 5.579, "c": 10.96}, "sites": [["Cu", "1a", 0, 0, 0], ["Cu", "2g", 0, 0.5, 0.2567], ["Ga", "1b", 0, 0, 0.5], ["Ga", "1c", 0.5, 0.5, 0], ["Ga", "2g", 0, 0.5, 0.7396], ["Se", "4h", 0.2463, 0.2493, 0.1273], ["Se", "4h", 0.2582, 0.7387, 0.3821]]}}, "values": {"formation_energy_eV_per_atom": -0.569, "energy_above_hull_meV_per_atom": 8, "cohesive_energy_eV_per_atom": 3.45, "band_gap_eV": 0.0, "states_at_fermi_level_per_eV_per_atom": 0.46, "unenhanced_sommerfeld_coefficient_mJ_per_K2_per_mol_of_atoms": 1.09, "density_g_per_cm3": 5.39, "volume_Å3_per_atom": 22.63, "magnetic_order": "none", "dimensions_of_bonding": 3, "is_polar": false, "nearest_neighbours_Å": {"Cu–Se": 2.39, "Ga–Se": 2.39}, "neighbours": {"Cu1 and Cu2": "4 Se at 2.39 to 2.42 Å [CuSe₄ tetrahedron]", "Ga1, Ga2 and Ga3": "4 Se at 2.39 to 2.46 Å [GaSe₄ tetrahedron, angles 106 to 116°]", "Se1": "2 Cu at 2.39 and 2.42 Å and 2 Ga at 2.43 and 2.46 Å", "Se2": "1 Cu at 2.39 Å and 2 Ga at 2.39 and 2.42 Å"}, "shortest_distances_of_other_pairs_Å": {"Ga–Ga": 3.83, "Cu–Ga": 3.85, "Cu–Cu": 3.96}, "lowest_mixture_of_other_formulas": [{"formula": "CuGaSe2", "space_group": "I-42d", "share_of_atoms": 0.8, "formation_energy_eV_per_atom": -0.575, "structure_is_from": "the Materials Project"}, {"formula": "Ga2Se3", "space_group": "Cc", "share_of_atoms": 0.167, "formation_energy_eV_per_atom": -0.704, "structure_is_from": "the Materials Project"}, {"formula": "Se", "share_of_atoms": 0.033}], "energy_above_that_mixture_meV_per_atom": 8}, "notes_on_the_results": {"notes": ["Through its 4 Se, Cu1 shares corners with 4 Cu (Cu–Se–Cu 111°) and 8 Ga. Through its 4 Se, Cu2 shares corners with 2 Cu (Cu–Se–Cu 111°) and 8 Ga. Through its 4 Se, Ga1 shares corners with 4 Cu and 4 Ga (Ga–Se–Ga 105°). Through its 4 Se, Ga2 shares corners with 8 Cu and 4 Ga (Ga–Se–Ga 109°). Through its 4 Se, Ga3 shares corners with 6 Cu and 4 Ga (Ga–Se–Ga 105 to 109°).", "The relaxed crystal is itself among the listed phases, one built by analogy with a form of Cu₃Ga₃SiSe₈.", "No lower state came from starting with parallel spins. The first, coarse run had moments, which died in the relaxation."]}, "run_times": {"relaxation_and_ground_state": ["The learned potential PET-MAD, first guess at the structure, which DFT may not use (15 atoms): 15 s on 4 vCPUs (Intel Xeon).", "r²SCAN single point, 2 runs (15 atoms): 29 s (100 k-points, light settings) and 55 s (36 k-points, spin-polarised) on 4 vCPUs.", "r²SCAN single point, 3 runs (15 atoms): from 11 s to 36 s (both of those: 100 k-points, spin-polarised, light settings) on 16 vCPUs, summing to 66 s.", "r²SCAN relaxation, 2 runs (15 atoms, 128 k-points, spin-polarised, 4 steps): 34 to 40 s each on 16 vCPUs (AMD EPYC).", "r²SCAN single point with band energies (15 atoms, 128 k-points, bands at 96 k-points): 28 s on 16 vCPUs (AMD EPYC).", "Together these used 51 vCPU-minutes."]}}